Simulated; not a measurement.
{"formula": "V3Ga", "space_group": "Pm-3n", "property": "Bader charges", "method": {"name": "r²SCAN, with Bader's analysis of the density", "program": "our DFT code", "known_error": "In our tests on over 100 crystals, our DFT code's and VASP's mean charges of an element differed by 0.01 e in the median, and by about 0.3 e at most, in perchlorates, where our DFT code's match a calculation with all the electrons."}, "notes": ["A Bader charge is not an oxidation state: in a salt it's usually smaller, and in an alloy it also counts how the atoms share the space.", "Our own script averages the atoms' charges, and gives any maximum of the density on a bond between two like atoms of a non-metal or metalloid to those atoms.", "Electrons between the atoms, as in an electride, count as an atom's unless the density has a maximum there.", "The remaining notes are on the crystal's structure and ground state.", "A real form can lie above another if it is made at high pressure or temperature. DFT can also misrank two forms, as r²SCAN puts rutile above anatase, and hcp Co above bcc.", "r²SCAN can give a metal moments that are too large, or that the real one lacks, and can choose the wrong order."], "caution": "The crystal's structure or ground state is in some doubt; see the notes after the results.", "values": {"mean_charges_e": {"V": 0.4, "Ga": -1.2}, "mean_basin_volumes_Å3": {"V": 12.6, "Ga": 17.9}}, "structure": {"cell": {"a": 4.815}, "sites": [["V", "6c", 0.25, 0, 0.5], ["Ga", "2a", 0, 0, 0]], "relaxed_in": "r²SCAN", "starting_structure": "a calculated one from the Materials Project"}, "ground_state": {"method": "r²SCAN", "program": "our DFT code", "energy_above_hull_meV_per_atom": 29, "magnetic_order": "antiferromagnetic"}, "notes_on_the_results": {"notes": ["The remaining notes are on the crystal's structure and ground state.", "The crystal lies 29 meV per atom above another structure of this formula, one from our own calculations in space group Fm-3m.", "In its magnetic order, a distortion strains the crystal by up to 0.8% and shifts atoms by up to 0.05 Å, which is averaged out in the structure that is given."]}, "run_times": {"this_property": ["Our DFT code, r²SCAN single point with Bader charges (8 atoms, 864 k-points, spin-polarised): 59 s on 16 vCPUs (AMD EPYC)."]}}